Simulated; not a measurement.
{"material": "amorphous Hf₀.₉Zr₀.₁O₂ on 4H-SiC", "family": "amorphous insulators on GaN and silicon carbide", "design": {"channel": "4H-SiC", "host": "Hf", "guest": "Zr", "share": 0.1, "nitrogen": 0}, "what": "one periodic stack of amorphous Hf₀.₉Zr₀.₁O₂ and 4H-SiC(0001), with two interfaces", "formula": "Hf28Zr3C120H24O74Si120", "method": "Quenched from the melt with the learned potential PET-MAD, and partly relaxed in r²SCAN with the channel's inner planes held. The barriers use this stack's line-up, HSE06 edges for the channel, and dielectric-dependent PBE0 edges for the vibrating glass. The channel is two mirrored halves, whose backs are capped with hydrogen and face each other across a gap.", "check_against_measurements": {"summary": "Barriers for holes were compared with 18 photoemission values from three groups, mostly of simple oxides on GaN. A change of insulator within one group's values was 0.63 eV off, against 1.03 eV for predicting no change, but among the metal oxides alone it was hardly better than predicting no change. Barriers for electrons failed the same check (1.6 eV off, no better than no change), and oxynitrides, the interface's own dipole and the other properties are unchecked.", "properties": {"barrier for holes": {"bar": "missed, with an error in a change of 0.63 eV, where 0.5 was allowed and predicting no change gives 1.03", "least_change_taken_as_resolved": "0.65 eV"}}, "failed": {"barrier for electrons": "an error in a change of 1.63 eV, against a bar of 0.50 and 1.60 for predicting no change"}}, "known_limit": "Against 12 measured cases on GaN and SiC, ten of this method's conduction edges were within about 0.8 eV, as often high as low. MgO's was about 3 eV too low, and that of an oxide of Al and Ti 1.5 eV too high. So a change in the barrier for electrons between insulators was no better than predicting none.", "caveats": ["By our own rule, a cell is partly crystallised if its cations' strongest Bragg peak is over half a perfect crystal's. Glassy ones have 0.15 to 0.4 of it, and some lie between.", "The hybrid's gaps of these glasses can miss those of real films by about 2 eV either way. Silica's is 9.9 eV against a measured 8.9 (Afanas'ev and Stesmans, 2000), and MgO's barriers on GaN are 2.3 eV for holes and 0.1 for electrons, against a measured 1.2 and 2.8 (Supardan and colleagues, 2019)."], "against_photoemission": "This very pair wasn't compared. In the check's HfO₂ on 4H-SiC, the insulator's conduction edge over the channel's valence edge is 0.23 eV above one group's measured value, and the barrier for holes is 0.57 eV above one group's measured value. This design may miss by another amount.", "quench_ps": 13.8, "partly_crystallised": false, "strongest_bragg_peak_of_the_cations": 0.371, "barriers_ev": {"electrons": 1.02, "holes": 1.968}, "r2scan_gap_at_one_k_point_ev": 2.859, "largest_force_left_ev_angstrom": 0.135, "structure_from_learned_potential": {"lattice_angstrom": [[9.228, 5.328, 0.0], [-9.228, 5.328, 0.0], [0.0, 0.0, 43.598]], "sites_fractional": [["Si", 0.9981, 0.503, 0.6279], ["Si", 0.1669, 0.8377, 0.6286], ["Si", 0.9953, 0.9974, 0.6291], ["Si", 0.1644, 0.3343, 0.6305], ["Si", 0.3295, 0.6664, 0.628], ["Si", 0.3344, 0.1692, 0.6278], ["Si", 0.5006, 0.4986, 0.6292], ["Si", 0.6612, 0.8304, 0.6278], ["Si", 0.5011, 0.9998, 0.6292], ["Si", 0.6642, 0.331, 0.6282], ["Si", 0.8308, 0.6689, 0.6276], ["Si", 0.8329, 0.1634, 0.6281], ["C", 0.165, 0.669, 0.6141], ["C", 0.3356, 0.0024, 0.6143], ["C", 0.1636, 0.1669, 0.6157], ["C", 0.3314, 0.4986, 0.6155], ["C", 0.4965, 0.8324, 0.614], ["C", 0.4999, 0.3334, 0.6136], ["C", 0.663, 0.6658, 0.6135], ["C", 0.8306, 0.997, 0.614], ["C", 0.6672, 0.1656, 0.6144], ["C", 0.8304, 0.4999, 0.6145], ["C", 0.9998, 0.8352, 0.614], ["C", 0.9992, 0.3338, 0.6149], ["Si", 0.1664, 0.6674, 0.5708], ["Si", 0.334, 0.0004, 0.571], ["Si", 0.1659, 0.1668, 0.5713], ["Si", 0.3328, 0.4994, 0.5714], ["Si", 0.4992, 0.8332, 0.5707], ["Si", 0.5002, 0.3334, 0.5706], ["Si", 0.6657, 0.6663, 0.5706], ["Si", 0.8329, 0.9992, 0.5707], ["Si", 0.6665, 0.1663, 0.5709], ["Si", 0.8326, 0.4999, 0.5709], ["Si", 0.0001, 0.834, 0.5708], ["Si", 0.0002, 0.3334, 0.5711], ["C", 0.1667, 0.5, 0.5565], ["C", 0.3333, 0.8333, 0.5565], ["C", 0.1667, 1.0, 0.5565], ["C", 0.3333, 0.3333, 0.5565], ["C", 0.5, 0.6667, 0.5565], ["C", 0.5, 0.1667, 0.5565], ["C", 0.6667, 0.5, 0.5565], ["C", 0.8333, 0.8333, 0.5565], ["C", 0.6667, 1.0, 0.5565], ["C", 0.8333, 0.3333, 0.5565], ["C", 0.0, 0.6667, 0.5565], ["C", 0.0, 0.1667, 0.5565], ["Si", 0.1667, 0.5, 0.5131], ["Si", 0.3333, 0.8333, 0.5131], ["Si", 0.1667, 1.0, 0.5131], ["Si", 0.3333, 0.3333, 0.5131], ["Si", 0.5, 0.6667, 0.5131], ["Si", 0.5, 0.1667, 0.5131], ["Si", 0.6667, 0.5, 0.5131], ["Si", 0.8333, 0.8333, 0.5131], ["Si", 0.6667, 1.0, 0.5131], ["Si", 0.8333, 0.3333, 0.5131], ["Si", 0.0, 0.6667, 0.5131], ["Si", 0.0, 0.1667, 0.5131], ["C", 0.1667, 0.6667, 0.4986], ["C", 0.3333, 0.0, 0.4986], ["C", 0.1667, 0.1667, 0.4986], ["C", 0.3333, 0.5, 0.4986], ["C", 0.5, 0.8333, 0.4986], ["C", 0.5, 0.3333, 0.4986], ["C", 0.6667, 0.6667, 0.4986], ["C", 0.8333, 0.0, 0.4986], ["C", 0.6667, 0.1667, 0.4986], ["C", 0.8333, 0.5, 0.4986], ["C", 0.0, 0.8333, 0.4986], ["C", 0.0, 0.3333, 0.4986], ["Si", 0.1667, 0.6667, 0.4553], ["Si", 0.3333, 0.0, 0.4553], ["Si", 0.1667, 0.1667, 0.4553], ["Si", 0.3333, 0.5, 0.4553], ["Si", 0.5, 0.8333, 0.4553], ["Si", 0.5, 0.3333, 0.4553], ["Si", 0.6667, 0.6667, 0.4553], ["Si", 0.8333, 0.0, 0.4553], ["Si", 0.6667, 0.1667, 0.4553], ["Si", 0.8333, 0.5, 0.4553], ["Si", 0.0, 0.8333, 0.4553], ["Si", 0.0, 0.3333, 0.4553], ["C", 1.0, 0.5, 0.441], ["C", 0.1667, 0.8333, 0.441], ["C", 0.0, 0.0, 0.441], ["C", 0.1667, 0.3333, 0.441], ["C", 0.3333, 0.6667, 0.441], ["C", 0.3333, 0.1667, 0.441], ["C", 0.5, 0.5, 0.441], ["C", 0.6667, 0.8333, 0.441], ["C", 0.5, 1.0, 0.441], ["C", 0.6667, 0.3333, 0.441], ["C", 0.8333, 0.6667, 0.441], ["C", 0.8333, 0.1667, 0.441], ["Si", 1.0, 0.5, 0.3976], ["Si", 0.1667, 0.8333, 0.3976], ["Si", 0.0, 0.0, 0.3976], ["Si", 0.1667, 0.3333, 0.3976], ["Si", 0.3333, 0.6667, 0.3976], ["Si", 0.3333, 0.1667, 0.3976], ["Si", 0.5, 0.5, 0.3976], ["Si", 0.6667, 0.8333, 0.3976], ["Si", 0.5, 1.0, 0.3976], ["Si", 0.6667, 0.3333, 0.3976], ["Si", 0.8333, 0.6667, 0.3976], ["Si", 0.8333, 0.1667, 0.3976], ["C", 0.1667, 0.6667, 0.3831], ["C", 0.3333, 0.0, 0.3831], ["C", 0.1667, 0.1667, 0.3831], ["C", 0.3333, 0.5, 0.3831], ["C", 0.5, 0.8333, 0.3831], ["C", 0.5, 0.3333, 0.3831], ["C", 0.6667, 0.6667, 0.3831], ["C", 0.8333, 0.0, 0.3831], ["C", 0.6667, 0.1667, 0.3831], ["C", 0.8333, 0.5, 0.3831], ["C", 0.0, 0.8333, 0.3831], ["C", 0.0, 0.3333, 0.3831], ["H", 0.1667, 0.6667, 0.3586], ["H", 0.3333, 0.0, 0.3586], ["H", 0.1667, 0.1667, 0.3586], ["H", 0.3333, 0.5, 0.3586], ["H", 0.5, 0.8333, 0.3586], ["H", 0.5, 0.3333, 0.3586], ["H", 0.6667, 0.6667, 0.3586], ["H", 0.8333, 0.0, 0.3586], ["H", 0.6667, 0.1667, 0.3586], ["H", 0.8333, 0.5, 0.3586], ["H", 0.0, 0.8333, 0.3586], ["H", 0.0, 0.3333, 0.3586], ["Si", 0.005, 0.5002, 0.0005], ["Si", 0.1708, 0.8404, 0.9998], ["Si", 0.0017, 0.0042, 0.9996], ["Si", 0.1697, 0.3347, 0.0013], ["Si", 0.3361, 0.6729, 0.9993], ["Si", 0.3389, 0.1712, 0.0011], ["Si", 0.5026, 0.5035, 0.9995], ["Si", 0.6727, 0.8388, 0.9978], ["Si", 0.5055, 0.0055, 0.9994], ["Si", 0.6715, 0.3383, 1.0], ["Si", 0.839, 0.6688, 0.9991], ["Si", 0.835, 0.1731, 0.0014], ["C", 0.1685, 0.6711, 0.0139], ["C", 0.3383, 0.0033, 0.0145], ["C", 0.1697, 0.1676, 0.0148], ["C", 0.336, 0.5049, 0.0139], ["C", 0.5055, 0.838, 0.0133], ["C", 0.5046, 0.3378, 0.0146], ["C", 0.6715, 0.671, 0.0129], ["C", 0.8361, 0.0048, 0.0139], ["C", 0.6678, 0.1703, 0.0149], ["C", 0.8382, 0.5028, 0.0143], ["C", 0.0027, 0.8375, 0.0138], ["C", 0.0032, 0.3355, 0.0156], ["Si", 0.1668, 0.6675, 0.0575], ["Si", 0.3343, 0.0003, 0.0578], ["Si", 0.1669, 0.1664, 0.0579], ["Si", 0.334, 0.5012, 0.0575], ["Si", 0.5013, 0.8342, 0.0571], ["Si", 0.5009, 0.3342, 0.0577], ["Si", 0.6675, 0.6676, 0.057], ["Si", 0.8336, 0.0005, 0.0575], ["Si", 0.6663, 0.167, 0.0579], ["Si", 0.8341, 0.5005, 0.0576], ["Si", 0.0004, 0.8339, 0.0574], ["Si", 0.0004, 0.3337, 0.0583], ["C", 0.1667, 0.5, 0.0721], ["C", 0.3333, 0.8333, 0.0721], ["C", 0.1667, 1.0, 0.0721], ["C", 0.3333, 0.3333, 0.0721], ["C", 0.5, 0.6667, 0.0721], ["C", 0.5, 0.1667, 0.0721], ["C", 0.6667, 0.5, 0.0721], ["C", 0.8333, 0.8333, 0.0721], ["C", 0.6667, 1.0, 0.0721], ["C", 0.8333, 0.3333, 0.0721], ["C", 0.0, 0.6667, 0.0721], ["C", 0.0, 0.1667, 0.0721], ["Si", 0.1667, 0.5, 0.1155], ["Si", 0.3333, 0.8333, 0.1155], ["Si", 0.1667, 1.0, 0.1155], ["Si", 0.3333, 0.3333, 0.1155], ["Si", 0.5, 0.6667, 0.1155], ["Si", 0.5, 0.1667, 0.1155], ["Si", 0.6667, 0.5, 0.1155], ["Si", 0.8333, 0.8333, 0.1155], ["Si", 0.6667, 1.0, 0.1155], ["Si", 0.8333, 0.3333, 0.1155], ["Si", 0.0, 0.6667, 0.1155], ["Si", 0.0, 0.1667, 0.1155], ["C", 0.1667, 0.6667, 0.13], ["C", 0.3333, 0.0, 0.13], ["C", 0.1667, 0.1667, 0.13], ["C", 0.3333, 0.5, 0.13], ["C", 0.5, 0.8333, 0.13], ["C", 0.5, 0.3333, 0.13], ["C", 0.6667, 0.6667, 0.13], ["C", 0.8333, 0.0, 0.13], ["C", 0.6667, 0.1667, 0.13], ["C", 0.8333, 0.5, 0.13], ["C", 0.0, 0.8333, 0.13], ["C", 0.0, 0.3333, 0.13], ["Si", 0.1667, 0.6667, 0.1733], ["Si", 0.3333, 0.0, 0.1733], ["Si", 0.1667, 0.1667, 0.1733], ["Si", 0.3333, 0.5, 0.1733], ["Si", 0.5, 0.8333, 0.1733], ["Si", 0.5, 0.3333, 0.1733], ["Si", 0.6667, 0.6667, 0.1733], ["Si", 0.8333, 0.0, 0.1733], ["Si", 0.6667, 0.1667, 0.1733], ["Si", 0.8333, 0.5, 0.1733], ["Si", 0.0, 0.8333, 0.1733], ["Si", 0.0, 0.3333, 0.1733], ["C", 1.0, 0.5, 0.1876], ["C", 0.1667, 0.8333, 0.1876], ["C", 0.0, 0.0, 0.1876], ["C", 0.1667, 0.3333, 0.1876], ["C", 0.3333, 0.6667, 0.1876], ["C", 0.3333, 0.1667, 0.1876], ["C", 0.5, 0.5, 0.1876], ["C", 0.6667, 0.8333, 0.1876], ["C", 0.5, 1.0, 0.1876], ["C", 0.6667, 0.3333, 0.1876], ["C", 0.8333, 0.6667, 0.1876], ["C", 0.8333, 0.1667, 0.1876], ["Si", 1.0, 0.5, 0.231], ["Si", 0.1667, 0.8333, 0.231], ["Si", 0.0, 0.0, 0.231], ["Si", 0.1667, 0.3333, 0.231], ["Si", 0.3333, 0.6667, 0.231], ["Si", 0.3333, 0.1667, 0.231], ["Si", 0.5, 0.5, 0.231], ["Si", 0.6667, 0.8333, 0.231], ["Si", 0.5, 1.0, 0.231], ["Si", 0.6667, 0.3333, 0.231], ["Si", 0.8333, 0.6667, 0.231], ["Si", 0.8333, 0.1667, 0.231], ["C", 0.1667, 0.6667, 0.2455], ["C", 0.3333, 0.0, 0.2455], ["C", 0.1667, 0.1667, 0.2455], ["C", 0.3333, 0.5, 0.2455], ["C", 0.5, 0.8333, 0.2455], ["C", 0.5, 0.3333, 0.2455], ["C", 0.6667, 0.6667, 0.2455], ["C", 0.8333, 0.0, 0.2455], ["C", 0.6667, 0.1667, 0.2455], ["C", 0.8333, 0.5, 0.2455], ["C", 0.0, 0.8333, 0.2455], ["C", 0.0, 0.3333, 0.2455], ["H", 0.1667, 0.6667, 0.27], ["H", 0.3333, 0.0, 0.27], ["H", 0.1667, 0.1667, 0.27], ["H", 0.3333, 0.5, 0.27], ["H", 0.5, 0.8333, 0.27], ["H", 0.5, 0.3333, 0.27], ["H", 0.6667, 0.6667, 0.27], ["H", 0.8333, 0.0, 0.27], ["H", 0.6667, 0.1667, 0.27], ["H", 0.8333, 0.5, 0.27], ["H", 0.0, 0.8333, 0.27], ["H", 0.0, 0.3333, 0.27], ["Hf", 0.0858, 0.3966, 0.7998], ["O", 0.8269, 0.6851, 0.6641], ["O", 0.9919, 0.9005, 0.9073], ["O", 0.1742, 0.8602, 0.6657], ["O", 0.9572, 0.7383, 0.7776], ["Hf", 0.4796, 0.0586, 0.7536], ["O", 0.309, 0.9917, 0.9062], ["O", 0.1839, 0.8619, 0.9619], ["O", 0.4493, 0.2214, 0.8352], ["Hf", 0.1271, 0.4991, 0.6971], ["O", 0.2443, 0.2191, 0.9128], ["O", 0.7126, 0.4895, 0.7779], ["O", 0.1572, 0.0959, 0.7229], ["O", 0.1676, 0.4488, 0.9051], ["Hf", 0.2667, 0.0182, 0.6962], ["O", 0.6846, 0.8108, 0.8876], ["O", 0.3939, 0.3809, 0.7289], ["O", 0.8644, 0.3688, 0.9103], ["O", 0.336, 0.8899, 0.7186], ["O", 0.6319, 0.0375, 0.725], ["O", 0.05, 0.632, 0.8541], ["O", 0.6157, 0.788, 0.7213], ["O", 0.6574, 0.3169, 0.6661], ["Hf", 0.4757, 0.8188, 0.6966], ["O", 0.863, 0.7737, 0.8442], ["O", 0.8299, 0.1894, 0.9639], ["O", 0.8859, 0.3807, 0.8056], ["O", 0.0059, 0.5127, 0.6654], ["Zr", 0.8562, 0.5796, 0.7412], ["Hf", 0.4449, 0.6564, 0.8032], ["Hf", 0.2402, 0.7279, 0.7539], ["Hf", 0.441, 0.3541, 0.9285], ["O", 0.5129, 0.0151, 0.9605], ["Hf", 0.2037, 0.5954, 0.8753], ["O", 0.4166, 0.9566, 0.8444], ["Hf", 0.8786, 0.4168, 0.8514], ["O", 0.4972, 0.4947, 0.9625], ["O", 0.7464, 0.4955, 0.8362], ["Hf", 0.2967, 0.0384, 0.8138], ["O", 0.0884, 0.275, 0.7646], ["Hf", 0.8219, 0.9212, 0.9239], ["O", 0.5118, 0.9963, 0.6672], ["Hf", 0.7639, 0.678, 0.8031], ["O", 0.4604, 0.8294, 0.7674], ["O", 0.9809, 0.9976, 0.6677], ["Hf", 0.2862, 0.2866, 0.7662], ["O", 0.3231, 0.6655, 0.666], ["Hf", 0.1759, 0.0333, 0.9327], ["O", 0.0512, 0.585, 0.7316], ["Hf", 0.6397, 0.3062, 0.8055], ["Hf", 0.9221, 0.5718, 0.931], ["O", 0.1639, 0.9662, 0.8478], ["O", 0.3141, 0.4303, 0.7984], ["O", 0.5881, 0.0343, 0.8973], ["O", 0.4686, 0.1675, 0.7154], ["Hf", 0.537, 0.8667, 0.861], ["Hf", 0.5444, 0.3901, 0.7015], ["O", 0.6784, 0.3387, 0.9623], ["Hf", 0.0227, 0.7965, 0.8704], ["O", 0.7389, 0.3741, 0.7226], ["O", 0.2775, 0.9189, 0.7749], ["Hf", 0.0235, 0.3164, 0.9329], ["Hf", 0.681, 0.1882, 0.9319], ["O", 0.4427, 0.2108, 0.7776], ["O", 0.3381, 0.1761, 0.6656], ["O", 0.0085, 0.4869, 0.9624], ["O", 0.3849, 0.7567, 0.8968], ["O", 0.3398, 0.1724, 0.9635], ["O", 0.116, 0.6944, 0.9105], ["O", 0.8355, 0.154, 0.6661], ["O", 0.849, 0.9085, 0.7858], ["O", 0.5565, 0.2635, 0.9106], ["O", 0.6857, 0.2333, 0.8508], ["O", 0.6118, 0.6903, 0.7747], ["O", 0.152, 0.335, 0.6697], ["O", 0.0001, 0.0029, 0.9615], ["O", 0.8879, 0.1205, 0.9132], ["O", 0.0719, 0.4038, 0.8463], ["Zr", 0.6794, 0.9037, 0.7623], ["O", 0.5073, 0.4871, 0.6662], ["Hf", 0.0142, 0.1528, 0.6996], ["O", 0.696, 0.5892, 0.7172], ["O", 0.8555, 0.6642, 0.9617], ["Hf", 0.6683, 0.6177, 0.8705], ["O", 0.5022, 0.4893, 0.8946], ["O", 0.3096, 0.6349, 0.7219], ["O", 0.1585, 0.3236, 0.9644], ["Hf", 0.4826, 0.1282, 0.8732], ["Hf", 0.0102, 0.9387, 0.7589], ["O", 0.1641, 0.0842, 0.788], ["O", 0.8748, 0.9894, 0.7281], ["O", 0.6499, 0.826, 0.6657], ["Hf", 0.7866, 0.7881, 0.6971], ["O", 0.3709, 0.6657, 0.8455], ["O", 0.6902, 0.8531, 0.9603], ["O", 0.9556, 0.3005, 0.712], ["O", 0.605, 0.8656, 0.8189], ["O", 0.5764, 0.6018, 0.8296], ["Hf", 0.7275, 0.214, 0.6973], ["O", 0.9598, 0.7975, 0.7217], ["Zr", 0.3399, 0.8404, 0.9324], ["O", 0.6392, 0.1366, 0.7836], ["O", 0.3342, 0.696, 0.9625], ["O", 0.214, 0.6039, 0.7903], ["O", 0.8303, 0.6084, 0.8944]]}, "structure_after_r2scan": {"lattice_angstrom": [[9.228, 5.328, 0.0], [-9.228, 5.328, 0.0], [0.0, 0.0, 43.598]], "sites_fractional": [["Si", 0.9956, 0.4999, 0.6284], ["Si", 0.1627, 0.8336, 0.6279], ["Si", 0.994, 0.9966, 0.629], ["Si", 0.1618, 0.3313, 0.6297], ["Si", 0.3273, 0.6644, 0.6277], ["Si", 0.3311, 0.168, 0.6281], ["Si", 0.496, 0.4984, 0.6285], ["Si", 0.6597, 0.8299, 0.6285], ["Si", 0.4964, 0.9975, 0.6291], ["Si", 0.6609, 0.3314, 0.6286], ["Si", 0.8283, 0.6669, 0.6277], ["Si", 0.8301, 0.1646, 0.6297], ["C", 0.1624, 0.6665, 0.6139], ["C", 0.332, 0.0009, 0.6144], ["C", 0.1623, 0.1651, 0.6151], ["C", 0.3285, 0.4974, 0.6147], ["C", 0.4951, 0.8317, 0.6142], ["C", 0.4968, 0.3328, 0.6138], ["C", 0.661, 0.6653, 0.6136], ["C", 0.8285, 0.9979, 0.6149], ["C", 0.6638, 0.1651, 0.6151], ["C", 0.8284, 0.4984, 0.6147], ["C", 0.9967, 0.833, 0.6138], ["C", 0.9961, 0.3315, 0.6148], ["Si", 0.1658, 0.6667, 0.5708], ["Si", 0.3335, 0.0003, 0.5709], ["Si", 0.1657, 0.1664, 0.5712], ["Si", 0.3323, 0.4992, 0.5711], ["Si", 0.4992, 0.8331, 0.5708], ["Si", 0.4996, 0.3333, 0.5707], ["Si", 0.6654, 0.6664, 0.5707], ["Si", 0.8325, 0.9996, 0.5712], ["Si", 0.6663, 0.1663, 0.5712], ["Si", 0.8323, 0.4995, 0.5711], ["Si", 0.9995, 0.8335, 0.5708], ["Si", 0.9993, 0.3327, 0.5712], ["C", 0.1667, 0.5, 0.5565], ["C", 0.3333, 0.8333, 0.5565], ["C", 0.1667, 1.0, 0.5565], ["C", 0.3333, 0.3333, 0.5565], ["C", 0.5, 0.6667, 0.5565], ["C", 0.5, 0.1667, 0.5565], ["C", 0.6667, 0.5, 0.5565], ["C", 0.8333, 0.8333, 0.5565], ["C", 0.6667, 1.0, 0.5565], ["C", 0.8333, 0.3333, 0.5565], ["C", 0.0, 0.6667, 0.5565], ["C", 0.0, 0.1667, 0.5565], ["Si", 0.1667, 0.5, 0.5131], ["Si", 0.3333, 0.8333, 0.5131], ["Si", 0.1667, 1.0, 0.5131], ["Si", 0.3333, 0.3333, 0.5131], ["Si", 0.5, 0.6667, 0.5131], ["Si", 0.5, 0.1667, 0.5131], ["Si", 0.6667, 0.5, 0.5131], ["Si", 0.8333, 0.8333, 0.5131], ["Si", 0.6667, 1.0, 0.5131], ["Si", 0.8333, 0.3333, 0.5131], ["Si", 0.0, 0.6667, 0.5131], ["Si", 0.0, 0.1667, 0.5131], ["C", 0.1667, 0.6667, 0.4986], ["C", 0.3333, 0.0, 0.4986], ["C", 0.1667, 0.1667, 0.4986], ["C", 0.3333, 0.5, 0.4986], ["C", 0.5, 0.8333, 0.4986], ["C", 0.5, 0.3333, 0.4986], ["C", 0.6667, 0.6667, 0.4986], ["C", 0.8333, 0.0, 0.4986], ["C", 0.6667, 0.1667, 0.4986], ["C", 0.8333, 0.5, 0.4986], ["C", 0.0, 0.8333, 0.4986], ["C", 0.0, 0.3333, 0.4986], ["Si", 0.1667, 0.6667, 0.4553], ["Si", 0.3333, 0.0, 0.4553], ["Si", 0.1667, 0.1667, 0.4553], ["Si", 0.3333, 0.5, 0.4553], ["Si", 0.5, 0.8333, 0.4553], ["Si", 0.5, 0.3333, 0.4553], ["Si", 0.6667, 0.6667, 0.4553], ["Si", 0.8333, 0.0, 0.4553], ["Si", 0.6667, 0.1667, 0.4553], ["Si", 0.8333, 0.5, 0.4553], ["Si", 0.0, 0.8333, 0.4553], ["Si", 0.0, 0.3333, 0.4553], ["C", 1.0, 0.5, 0.441], ["C", 0.1667, 0.8333, 0.441], ["C", 0.0, 0.0, 0.441], ["C", 0.1667, 0.3333, 0.441], ["C", 0.3333, 0.6667, 0.441], ["C", 0.3333, 0.1667, 0.441], ["C", 0.5, 0.5, 0.441], ["C", 0.6667, 0.8333, 0.441], ["C", 0.5, 1.0, 0.441], ["C", 0.6667, 0.3333, 0.441], ["C", 0.8333, 0.6667, 0.441], ["C", 0.8333, 0.1667, 0.441], ["Si", 1.0, 0.5, 0.3976], ["Si", 0.1667, 0.8333, 0.3976], ["Si", 0.0, 0.0, 0.3976], ["Si", 0.1667, 0.3333, 0.3976], ["Si", 0.3333, 0.6667, 0.3976], ["Si", 0.3333, 0.1667, 0.3976], ["Si", 0.5, 0.5, 0.3976], ["Si", 0.6667, 0.8333, 0.3976], ["Si", 0.5, 1.0, 0.3976], ["Si", 0.6667, 0.3333, 0.3976], ["Si", 0.8333, 0.6667, 0.3976], ["Si", 0.8333, 0.1667, 0.3976], ["C", 0.1667, 0.6667, 0.3831], ["C", 0.3333, 0.0, 0.3831], ["C", 0.1667, 0.1667, 0.3831], ["C", 0.3333, 0.5, 0.3831], ["C", 0.5, 0.8333, 0.3831], ["C", 0.5, 0.3333, 0.3831], ["C", 0.6667, 0.6667, 0.3831], ["C", 0.8333, 0.0, 0.3831], ["C", 0.6667, 0.1667, 0.3831], ["C", 0.8333, 0.5, 0.3831], ["C", 0.0, 0.8333, 0.3831], ["C", 0.0, 0.3333, 0.3831], ["H", 0.1667, 0.6667, 0.3586], ["H", 0.3333, 0.0, 0.3586], ["H", 0.1667, 0.1667, 0.3586], ["H", 0.3333, 0.5, 0.3586], ["H", 0.5, 0.8333, 0.3586], ["H", 0.5, 0.3333, 0.3586], ["H", 0.6667, 0.6667, 0.3586], ["H", 0.8333, 0.0, 0.3586], ["H", 0.6667, 0.1667, 0.3586], ["H", 0.8333, 0.5, 0.3586], ["H", 0.0, 0.8333, 0.3586], ["H", 0.0, 0.3333, 0.3586], ["Si", 0.0055, 0.5008, 0.0012], ["Si", 0.1713, 0.8346, 0.0006], ["Si", 0.0017, 0.0026, 0.9999], ["Si", 0.1709, 0.3348, 0.0017], ["Si", 0.3365, 0.6697, 0.9999], ["Si", 0.3355, 0.1647, 0.0008], ["Si", 0.5022, 0.4972, 0.9985], ["Si", 0.6704, 0.8328, 0.9984], ["Si", 0.5053, 0.0013, 0.0002], ["Si", 0.6752, 0.335, 0.9991], ["Si", 0.8376, 0.6654, 0.9987], ["Si", 0.8396, 0.1709, 0.0006], ["C", 0.1702, 0.6687, 0.0149], ["C", 0.3379, 0.9999, 0.0147], ["C", 0.1695, 0.1662, 0.0149], ["C", 0.3385, 0.5028, 0.0138], ["C", 0.5054, 0.8348, 0.0139], ["C", 0.5047, 0.3322, 0.0134], ["C", 0.6696, 0.6656, 0.0127], ["C", 0.8353, 0.0009, 0.0138], ["C", 0.6708, 0.1677, 0.0141], ["C", 0.8371, 0.5009, 0.0146], ["C", 0.0028, 0.8349, 0.0133], ["C", 0.0042, 0.3344, 0.0155], ["Si", 0.1672, 0.6671, 0.0579], ["Si", 0.3342, 0.9998, 0.0579], ["Si", 0.1668, 0.1662, 0.0579], ["Si", 0.3346, 0.5009, 0.0574], ["Si", 0.5012, 0.8336, 0.0574], ["Si", 0.5011, 0.3332, 0.0572], ["Si", 0.6669, 0.6662, 0.0568], ["Si", 0.8334, 1.0, 0.0574], ["Si", 0.6672, 0.1668, 0.0576], ["Si", 0.8334, 0.5001, 0.0576], ["Si", 0.0002, 0.8334, 0.0573], ["Si", 0.0004, 0.3333, 0.0582], ["C", 0.1667, 0.5, 0.0721], ["C", 0.3333, 0.8333, 0.0721], ["C", 0.1667, 1.0, 0.0721], ["C", 0.3333, 0.3333, 0.0721], ["C", 0.5, 0.6667, 0.0721], ["C", 0.5, 0.1667, 0.0721], ["C", 0.6667, 0.5, 0.0721], ["C", 0.8333, 0.8333, 0.0721], ["C", 0.6667, 1.0, 0.0721], ["C", 0.8333, 0.3333, 0.0721], ["C", 0.0, 0.6667, 0.0721], ["C", 0.0, 0.1667, 0.0721], ["Si", 0.1667, 0.5, 0.1155], ["Si", 0.3333, 0.8333, 0.1155], ["Si", 0.1667, 1.0, 0.1155], ["Si", 0.3333, 0.3333, 0.1155], ["Si", 0.5, 0.6667, 0.1155], ["Si", 0.5, 0.1667, 0.1155], ["Si", 0.6667, 0.5, 0.1155], ["Si", 0.8333, 0.8333, 0.1155], ["Si", 0.6667, 1.0, 0.1155], ["Si", 0.8333, 0.3333, 0.1155], ["Si", 0.0, 0.6667, 0.1155], ["Si", 0.0, 0.1667, 0.1155], ["C", 0.1667, 0.6667, 0.13], ["C", 0.3333, 0.0, 0.13], ["C", 0.1667, 0.1667, 0.13], ["C", 0.3333, 0.5, 0.13], ["C", 0.5, 0.8333, 0.13], ["C", 0.5, 0.3333, 0.13], ["C", 0.6667, 0.6667, 0.13], ["C", 0.8333, 0.0, 0.13], ["C", 0.6667, 0.1667, 0.13], ["C", 0.8333, 0.5, 0.13], ["C", 0.0, 0.8333, 0.13], ["C", 0.0, 0.3333, 0.13], ["Si", 0.1667, 0.6667, 0.1733], ["Si", 0.3333, 0.0, 0.1733], ["Si", 0.1667, 0.1667, 0.1733], ["Si", 0.3333, 0.5, 0.1733], ["Si", 0.5, 0.8333, 0.1733], ["Si", 0.5, 0.3333, 0.1733], ["Si", 0.6667, 0.6667, 0.1733], ["Si", 0.8333, 0.0, 0.1733], ["Si", 0.6667, 0.1667, 0.1733], ["Si", 0.8333, 0.5, 0.1733], ["Si", 0.0, 0.8333, 0.1733], ["Si", 0.0, 0.3333, 0.1733], ["C", 1.0, 0.5, 0.1876], ["C", 0.1667, 0.8333, 0.1876], ["C", 0.0, 0.0, 0.1876], ["C", 0.1667, 0.3333, 0.1876], ["C", 0.3333, 0.6667, 0.1876], ["C", 0.3333, 0.1667, 0.1876], ["C", 0.5, 0.5, 0.1876], ["C", 0.6667, 0.8333, 0.1876], ["C", 0.5, 1.0, 0.1876], ["C", 0.6667, 0.3333, 0.1876], ["C", 0.8333, 0.6667, 0.1876], ["C", 0.8333, 0.1667, 0.1876], ["Si", 1.0, 0.5, 0.231], ["Si", 0.1667, 0.8333, 0.231], ["Si", 0.0, 0.0, 0.231], ["Si", 0.1667, 0.3333, 0.231], ["Si", 0.3333, 0.6667, 0.231], ["Si", 0.3333, 0.1667, 0.231], ["Si", 0.5, 0.5, 0.231], ["Si", 0.6667, 0.8333, 0.231], ["Si", 0.5, 1.0, 0.231], ["Si", 0.6667, 0.3333, 0.231], ["Si", 0.8333, 0.6667, 0.231], ["Si", 0.8333, 0.1667, 0.231], ["C", 0.1667, 0.6667, 0.2455], ["C", 0.3333, 0.0, 0.2455], ["C", 0.1667, 0.1667, 0.2455], ["C", 0.3333, 0.5, 0.2455], ["C", 0.5, 0.8333, 0.2455], ["C", 0.5, 0.3333, 0.2455], ["C", 0.6667, 0.6667, 0.2455], ["C", 0.8333, 0.0, 0.2455], ["C", 0.6667, 0.1667, 0.2455], ["C", 0.8333, 0.5, 0.2455], ["C", 0.0, 0.8333, 0.2455], ["C", 0.0, 0.3333, 0.2455], ["H", 0.1667, 0.6667, 0.27], ["H", 0.3333, 0.0, 0.27], ["H", 0.1667, 0.1667, 0.27], ["H", 0.3333, 0.5, 0.27], ["H", 0.5, 0.8333, 0.27], ["H", 0.5, 0.3333, 0.27], ["H", 0.6667, 0.6667, 0.27], ["H", 0.8333, 0.0, 0.27], ["H", 0.6667, 0.1667, 0.27], ["H", 0.8333, 0.5, 0.27], ["H", 0.0, 0.8333, 0.27], ["H", 0.0, 0.3333, 0.27], ["Hf", 0.0625, 0.3533, 0.8007], ["O", 0.8213, 0.6778, 0.6642], ["O", 0.9764, 0.8763, 0.9072], ["O", 0.1687, 0.8501, 0.6651], ["O", 0.9447, 0.7208, 0.7779], ["Hf", 0.4645, 0.0372, 0.7546], ["O", 0.2913, 0.9681, 0.9059], ["O", 0.1845, 0.8494, 0.9623], ["O", 0.4299, 0.174, 0.8357], ["Hf", 0.1295, 0.4892, 0.696], ["O", 0.1983, 0.186, 0.9162], ["O", 0.7151, 0.4683, 0.7819], ["O", 0.1541, 0.0663, 0.724], ["O", 0.1133, 0.3976, 0.9062], ["Hf", 0.2674, 0.0032, 0.6952], ["O", 0.6465, 0.7564, 0.8871], ["O", 0.3604, 0.3484, 0.7285], ["O", 0.8282, 0.3346, 0.906], ["O", 0.3248, 0.8752, 0.72], ["O", 0.6113, 0.0082, 0.7251], ["O", 0.0091, 0.5697, 0.8562], ["O", 0.6036, 0.7648, 0.7219], ["O", 0.6448, 0.3177, 0.6666], ["Hf", 0.4709, 0.8056, 0.6973], ["O", 0.8296, 0.7129, 0.8448], ["O", 0.8464, 0.1831, 0.9626], ["O", 0.8598, 0.3307, 0.8076], ["O", 0.0009, 0.5026, 0.6656], ["Zr", 0.8447, 0.5512, 0.7416], ["Hf", 0.4255, 0.6207, 0.8038], ["Hf", 0.2282, 0.7009, 0.7551], ["Hf", 0.4175, 0.3236, 0.9294], ["O", 0.5121, 0.007, 0.9617], ["Hf", 0.1741, 0.5529, 0.8773], ["O", 0.388, 0.9124, 0.8479], ["Hf", 0.8536, 0.3472, 0.8562], ["O", 0.4962, 0.4759, 0.9611], ["O", 0.7024, 0.4123, 0.8461], ["Hf", 0.2732, 0.9855, 0.8178], ["O", 0.0635, 0.2103, 0.7705], ["Hf", 0.7844, 0.858, 0.9218], ["O", 0.4984, 0.9924, 0.6677], ["Hf", 0.7508, 0.666, 0.8018], ["O", 0.4446, 0.7941, 0.7693], ["O", 0.9856, 0.9971, 0.6671], ["Hf", 0.2733, 0.2511, 0.7685], ["O", 0.3219, 0.6619, 0.6655], ["Hf", 0.1546, 0.9901, 0.9337], ["O", 0.0452, 0.5757, 0.7308], ["Hf", 0.6321, 0.2739, 0.8064], ["Hf", 0.8886, 0.5269, 0.9334], ["O", 0.1243, 0.9013, 0.8476], ["O", 0.2959, 0.396, 0.7987], ["O", 0.5515, 0.984, 0.9025], ["O", 0.473, 0.1578, 0.7141], ["Hf", 0.5097, 0.8193, 0.8629], ["Hf", 0.5099, 0.3728, 0.6992], ["O", 0.6973, 0.3349, 0.9611], ["Hf", 0.9891, 0.7395, 0.8735], ["O", 0.7558, 0.3435, 0.7255], ["O", 0.2746, 0.8896, 0.7775], ["Hf", 0.0366, 0.2266, 0.931], ["Hf", 0.6834, 0.1609, 0.932], ["O", 0.4444, 0.1965, 0.7766], ["O", 0.3353, 0.174, 0.6663], ["O", 0.0078, 0.5004, 0.9643], ["O", 0.3532, 0.7121, 0.8986], ["O", 0.3252, 0.1526, 0.963], ["O", 0.0806, 0.6619, 0.9097], ["O", 0.8259, 0.1614, 0.6681], ["O", 0.8321, 0.887, 0.7862], ["O", 0.5331, 0.2294, 0.9126], ["O", 0.666, 0.1574, 0.8525], ["O", 0.5952, 0.6665, 0.7744], ["O", 0.1514, 0.3274, 0.668], ["O", 0.0005, 0.0083, 0.9615], ["O", 0.8389, 0.0591, 0.913], ["O", 0.0546, 0.3562, 0.8465], ["Zr", 0.6601, 0.8824, 0.7634], ["O", 0.4935, 0.4885, 0.6659], ["Hf", 0.0225, 0.1414, 0.7017], ["O", 0.6797, 0.5533, 0.7167], ["O", 0.8465, 0.6588, 0.9611], ["Hf", 0.6356, 0.5497, 0.8684], ["O", 0.4587, 0.436, 0.8921], ["O", 0.3075, 0.625, 0.7217], ["O", 0.1681, 0.329, 0.9648], ["Hf", 0.4747, 0.0971, 0.8746], ["Hf", 0.9966, 0.9206, 0.7594], ["O", 0.1603, 0.0463, 0.789], ["O", 0.8682, 0.9742, 0.7269], ["O", 0.6462, 0.8232, 0.6664], ["Hf", 0.7729, 0.7657, 0.6984], ["O", 0.3444, 0.6225, 0.8465], ["O", 0.6785, 0.8334, 0.9608], ["O", 0.0104, 0.3053, 0.7173], ["O", 0.5845, 0.822, 0.8216], ["O", 0.557, 0.5534, 0.8268], ["Hf", 0.6841, 0.1864, 0.6961], ["O", 0.9369, 0.7718, 0.7232], ["Zr", 0.3462, 0.8314, 0.9323], ["O", 0.6211, 0.0938, 0.7843], ["O", 0.3376, 0.6914, 0.963], ["O", 0.1905, 0.5621, 0.7892], ["O", 0.7958, 0.5921, 0.8995]]}, "definitions": "The barrier for holes is the channel's valence edge less the insulator's, and that for electrons is the insulator's conduction edge less the channel's. By our own rule, the glass's valence edge passes over one filled level for every 20 anions, which in oxides usually puts it 0.2 to 0.7 eV under the highest, and with nitrogen can put it further. Its conduction edge passes over up to as many empty levels that are spread over fewer than ten atoms.", "run_times": ["r²SCAN and HSE06 on the channel's crystal (8 atoms): 8 s on 16 vCPUs (Intel Xeon).", "melt, quench and vibrations of the glass with PET-MAD, 6 runs (99 atoms): 1,699 to 2,197 s each on 4 vCPUs (AMD EPYC).", "r²SCAN relaxation of the glass in the DFT code, 6 runs (99 atoms): 256 to 1,039 s each on 16 vCPUs (AMD EPYC, Intel Xeon).", "levels of the glass in the DFT code, once with HSE06 and twice with dielectric-dependent PBE0, 6 runs (99 atoms): 452 to 1,726 s each on 16 vCPUs (AMD EPYC, Intel Xeon).", "melt and quench of the insulator on the channel with PET-MAD, 10 runs (273 atoms): 716 to 1,701 s each on 16 vCPUs (AMD EPYC, Intel Xeon).", "r²SCAN relaxation of the stack in the DFT code, 10 runs (369 atoms): 267 to 666 s each on 16 vCPUs (AMD EPYC, Intel Xeon)."]}